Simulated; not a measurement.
{"formula": "Ba2SnS4", "space_group": "Ama2", "property": "refractive index and optical absorption", "method": {"name": "r²SCAN+rVV10 by independent particles, moved to HSE06's gap, without excitons, local fields, phonons or spin–orbit coupling", "program": "dft", "known_error": "In our tests on 54 crystals with direct gaps over 1.2 eV, it missed the refractive index measured below the gap by 3% on average, while Abbe numbers were about a quarter too high, and absorption near the edge was often only half the measured."}, "notes": ["The onsets share the error of HSE06's gap. In our tests on 150 semiconductors to which it gave 1 to 4 eV, HSE06 missed the measured gap by 0.3 eV on average, and was up to about 1 eV too narrow in ionic ones.", "The remaining notes are on the crystal's structure and ground state.", "The gap in r²SCAN+rVV10 is typically 20 to 30% too narrow, by our tests."], "caution": "The crystal's structure or ground state is in some doubt; see the notes after the results.", "values": {"refractive_index_at_long_wavelengths": 2.2, "electronic_permittivity": 4.85, "refractive_index_at_589_nm": 2.31, "refractive_index_at_589_nm_by_polarisation": {"along a": 2.31, "along b": 2.26, "along c": 2.34}, "birefringence_at_long_wavelengths": 0.065, "birefringence_at_589_nm": 0.077, "abbe_number": 15, "onset_of_direct_absorption_at_1_per_μm_eV": 3.61, "onset_above_band_gap_eV": 0.05, "onset_of_direct_absorption_at_10_per_μm_eV": 3.85, "direct_absorption_at_589_nm_per_μm": 0, "efficiency_of_an_ideal_solar_cell_0.5_μm_thick_by_direct_absorption_percent": 0.9}, "structure": {"cell": {"a": 10.34, "b": 10.694, "c": 7.582}, "sites": [["Ba", "4a", 0, 0, 0], ["Ba", "4b", 0.25, 0.1885, 0.4589], ["Sn", "4b", 0.25, 0.2795, 0.9715], ["S", "4b", 0.25, 0.0791, 0.8226], ["S", "4b", 0.25, 0.4335, 0.7413], ["S", "8c", 0.0591, 0.2819, 0.1529]], "relaxed_in": "r²SCAN+rVV10", "starting_structure": "a calculated one from the Open Quantum Materials Database"}, "ground_state": {"method": "r²SCAN+rVV10", "program": "dft", "energy_above_hull_meV_per_atom": 13, "magnetic_order": "none"}, "notes_on_the_results": {"notes": ["Every transition is moved up by 0.60 eV, which makes the least direct gap 3.56 eV, as in HSE06. That is also its band gap.", "The transition across r²SCAN+rVV10's least direct gap, at Γ, is allowed: its Kane energy 2|p|²/m is 1.75 eV, as a mean over polarisations (5.3 along a, 0.00 along b and 0.00 along c). Another strong transition lies only 0.07 eV higher, and isn't counted.", "The polarisations' onsets lie close together: their spread, from where one reaches 1 per μm to where all do, is 0.07 eV.", "Up to 11 eV, the mean ε₂, smoothed by 0.1 eV, has peaks of 4.7 at 4.3 eV and 9.5 at 6.5 eV.", "The remaining notes are on the crystal's structure and ground state.", "The crystal lies 13 meV per atom above another structure of this formula, one from the Materials Project in space group P2_1/c."]}, "run_times": {"this_property": ["HSE06 single point (14 atoms, 32 k-points): 16 s on 16 vCPUs (AMD EPYC).", "r²SCAN+rVV10 single point with independent-particle optics (14 atoms, 48 k-points, 24-point k-mesh for the optics, 152 bands, k·p interpolation between the k-points): 79 s on 4 vCPUs (AMD EPYC).", "r²SCAN+rVV10 single point with independent-particle optics (14 atoms, 48 k-points, 1 k-point for the optics, 51 empty bands): 45 s on 4 vCPUs (AMD EPYC).", "Together these used 13 vCPU-minutes."]}}